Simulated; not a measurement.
{"formula": "Mn3Ni12Zn", "space_group": "P4/mmm", "property": "Bader charges", "method": {"name": "r²SCAN, with Bader's analysis of the density", "program": "our DFT code", "known_error": "In our tests on over 100 crystals, our DFT code's and VASP's mean charges of an element differed by 0.01 e in the median, and by about 0.3 e at most, in perchlorates, where our DFT code's match a calculation with all the electrons."}, "notes": ["Sites are numbered by element in the order of the structure's list, and are given only where an element's atoms differ by 0.05 e or more.", "A Bader charge is not an oxidation state: in a salt it's usually smaller, and in an alloy it also counts how the atoms share the space.", "Our own script averages the atoms' charges, and gives any maximum of the density on a bond between two like atoms of a non-metal or metalloid to those atoms.", "Electrons between the atoms, as in an electride, count as an atom's unless the density has a maximum there.", "The remaining notes are on the crystal's structure and ground state.", "r²SCAN can give a metal moments that are too large, or that the real one lacks, and can choose the wrong order."], "structure": {"cell": {"a": 3.545, "c": 14.143}, "sites": [["Mn", "1a", 0, 0, 0], ["Mn", "2g", 0, 0, 0.2512], ["Ni", "1c", 0.5, 0.5, 0], ["Ni", "1d", 0.5, 0.5, 0.5], ["Ni", "2h", 0.5, 0.5, 0.2511], ["Ni", "4i", 0, 0.5, 0.1254], ["Ni", "4i", 0, 0.5, 0.3761], ["Zn", "1b", 0, 0, 0.5]], "relaxed_in": "r²SCAN", "starting_structure": "a calculated one from the Alexandria database"}, "values": {"mean_charges_e": {"Mn": 0.68, "Ni": -0.2, "Zn": 0.31}, "charges_of_unlike_sites_e": {"Ni1": -0.23, "Ni2": -0.11, "Ni3": -0.22, "Ni4": -0.22, "Ni5": -0.17}, "mean_basin_volumes_Å3": {"Mn": 10.0, "Ni": 11.4, "Zn": 10.4}}, "ground_state": {"method": "r²SCAN", "program": "our DFT code", "energy_above_hull_meV_per_atom": 6, "magnetic_order": "ferromagnetic"}, "run_times": {"this_property": ["Our DFT code, r²SCAN single point with Bader charges (16 atoms, 1,176 k-points, spin-polarised): 61 s on 16 vCPUs (AMD EPYC)."]}}